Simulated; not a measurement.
{"formula": "Sr4Fe3MoO12", "space_group": "P4/mmm", "property": "magnetic ordering temperature, exchange couplings and magnons", "method": {"name": "r²SCAN linear response, with a classical Monte Carlo", "program": "The DFT code and UppASD 6.0.2", "known_error": "On insulators it came within a fifth of the measured ordering temperature for 10 of 16 in our first test, but within a quarter for only 3 of 11 in a second, where it gave 0.5 to 5 times the measured one."}, "notes": ["These values belong to the calculated collinear order, which may well not be the real one, and another order would have others.", "The spins are turned slightly, with all the electrons free to relax, and the energy is mapped on E = −Σ J e·e over pairs of unit vectors, so a positive J favours parallel spins.", "The response is on a k-mesh of 567 points, with 212 empty bands and a smearing of 0.1 eV.", "The response leaves out the U with which the crystal was relaxed.", "The Curie–Weiss temperature is much rougher than an ordering temperature, and can have the wrong sign where couplings compete.", "An element's sites are numbered as they come in the structure.", "The remaining notes are on the crystal's structure and ground state.", "In our tests on oxides, the gap in r²SCAN with a U missed measured ones by 0.5 eV on average, and was about as often too wide as too narrow.", "r²SCAN+U can choose the wrong magnetic order, or give one to a crystal that really has none."], "caution": "Some of these results are doubtful; see the notes after them.", "structure": {"cell": {"a": 5.517, "c": 7.929}, "sites": [["Sr", "4i", 0, 0.5, 0.236], ["Fe", "1a", 0, 0, 0], ["Fe", "1b", 0, 0, 0.5], ["Fe", "1c", 0.5, 0.5, 0], ["Mo", "1d", 0.5, 0.5, 0.5], ["O", "2g", 0, 0, 0.2476], ["O", "2h", 0.5, 0.5, 0.2606], ["O", "4j", 0.2577, 0.2577, 0], ["O", "4k", 0.2565, 0.2565, 0.5]], "relaxed_in": "r²SCAN+U (U = 2.5 eV on Fe and 2.7 eV on Mo)", "starting_structure": "a calculated one from the Materials Project"}, "values": {"curie_temperature_K": null}, "ground_state": {"method": "r²SCAN+U", "program": "dft", "energy_above_hull_meV_per_atom": 8, "magnetic_order": "ferrimagnetic"}, "notes_on_the_results": {"notes": ["Since this calculation closes the gap, none of the figures below is given as a value.", "In this calculation it is a metal, although the ground state has a gap, so what follows are a metal's couplings and may be far from the insulator's. Its spins are Fe1 4.54, Fe2 4.83 and Fe3 4.27 μB, with what they induce around them. The moment on O3 (0.17 μB) counts as induced, and not as a spin.", "The chief couplings in meV, each with the first atom's number of such neighbours and how their spins lie: Fe1–Fe3 +20.8 (4 at 3.90 Å, parallel); Fe1–Fe2 −35.3 (2 at 3.96 Å, opposed); Fe1–Fe1 −5.4 (4 at 5.52 Å, parallel), −11.1 (4 at 7.80 Å, parallel); Fe2–Fe3 −1.6 (8 at 5.56 Å, opposed); Fe2–Fe2 −6.4 (4 at 7.80 Å, parallel). They are chosen by strength, number and nearness, and the strongest left out is Fe3–Fe3 −10.4 (2 at 7.93 Å, parallel).", "All of one atom's couplings add up to: Fe1 +92.5, Fe2 +46.8, Fe3 +60.7 meV. In such a sum each counts as positive where it favours this order. The model fades them out between 7 and 14 Å, and each sum is of the faded ones, though the chief couplings are given whole. Couplings that aren't listed change these sums markedly. In the model, parallel spins lie 57 meV per spin above this order, with the structure held.", "Cooled in UppASD, the model ends in a spiral or canted state, 7.2 meV per spin below this order. That gain is 17.7% of the cooled state's energy. In that state the Fe1–Fe3 pairs at 3.90 Å that are parallel in this order have a mean cosine of +0.36, and the Fe1–Fe1 pairs at 7.80 Å that are parallel in this order have a mean cosine of −0.74.", "In a classical Monte Carlo (UppASD) the cooled state orders at 169 K, against 392 K in mean field. That state isn't the collinear order that was calculated. Couplings from small turns may not hold so far from the calculated order, so they suggest only that turning some spins would lower it. The Curie–Weiss temperature is −210 K. In a ferrimagnet the Curie–Weiss temperature describes only the susceptibility far above the transition, and says little about the transition itself."]}, "run_times": {"this_property": ["r²SCAN single point (20 atoms, 64 k-points, spin-polarised, light settings): 25 s on 4 vCPUs (AMD EPYC).", "r²SCAN single point with exchange couplings (20 atoms, 567 k-points, spin-polarised): 34 min on 16 vCPUs (AMD EPYC).", "UppASD, classical Heisenberg Monte Carlo temperature scan with the model's ground state (3 spins and 201 couplings per cell, supercells of some thousands of spins): 37 s on 16 vCPUs (Intel Xeon).", "Together these used 9.2 vCPU-hours."]}}